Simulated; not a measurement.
{"title": "The resistivity that dilute Ni adds to Cu", "method": "Plane-wave PAW DFT in our DFT code, at 570 eV with a Fermi–Dirac smearing of 0.1 eV. In a small cell of 64 sites, r²SCAN relaxed each defect from one or more shaken starts with no symmetry, and the lowest end was searched for lower electronic and magnetic states in each functional but LAK, which is run without spin, and only where r²SCAN finds no moment. A moment that gains under 0.01 eV is dropped. That form, and up to two within 0.2 eV of it, were then relaxed with their symmetry held in a large cell of 216 sites at the crystal's own lattice, which chose between them. The resistivity is that of a lone defect in the infinite metal, to all orders in the large cell's self-consistent potential (on 4×4×4 k-points), and is averaged over its equivalent sites and orientations. One at.% is one defect for each 100 of the crystal's atoms. PBEsol, RPBE and LAK take the same structure, scaled to their own volume of the crystal. It's the cold, dilute limit, with no phonons, clusters or Kondo effect, and with no spin–orbit coupling unless that is named.", "our tests": "In our r²SCAN tests on about ten symmetric defects in six good metals, a denser mesh or a smearing of 0.04 eV changed the resistivity by at most 2%, and a cell of half the size by at most 4% (or 5% for one very weak scatterer). On 28 impurities' places, about twice as many fresh starts of the same kinds found nothing lower by more than about 0.01 eV, but other kinds of start often did. The functionals' spread is no bound on the error. Where H, B, C, N, O, F, P, S, Cl or Ar stands for a host atom, it was also searched from farther off that site. That found a lower form or pair at about one site in five, as their records say. Other guests had that search only in a few roomy hosts. About 600 of the searched sites also had a wider search in VASP, which led to a still lower form or pair at about 4% of them, so some of the rest probably have one too.", "lab check": "This method passed its lab check on elemental metals. The main method differed from the measured residual resistivities of 67 solutes and vacancies, in 12 elemental metals, by 30% on average, where our limit for passing is 35%. The 6 vacancies were off by a factor of 1.6 on average (5 too high), and the 12 solutes in cobalt by a factor of 1.6 on average (11 too low). The worst was a magnetic solute, too low by a factor of 4.9 in r²SCAN, but within a quarter in three other functionals. The main method differed from 6 less certain values, among them Ru's only two, by a factor of 2.3 on average. We found no measurement for Rh, Ir or a compound.", "host": {"formula": "Cu", "structure": "fcc", "space group": "Fm-3m (225)", "a, b and c in r²SCAN, Å": [3.576, 3.576, 3.576]}, "defects": [{"defect": "Ni on the Cu site", "the added resistivity in the dilute limit, in µΩ·cm per at.%, as a mean over directions": {"r²SCAN": 0.723, "PBEsol": 0.705, "RPBE": 0.731, "LAK": 0.77}, "the methods' range, as % of their mean": 9, "that resistivity from the small cell, in r²SCAN": {"relaxed": 0.691, "with the host's atoms left on their sites": 0.708}, "the relaxed defect, in r²SCAN": {"nearest atoms' distances from it, Å (and those of their sites in the perfect crystal)": ["12 Cu at 2.52 (2.53)"], "largest move of a host atom, Å": 0.01, "swelling of the crystal at a fixed number of sites, Å³, from the stress": -1.4, "Bader charge, e": -0.08}, "search": {"starts": 1}}], "series": ["The resistivity of Ni in place of an atom in conductors for wiring", "The resistivity of foreign atoms on the Cu site of Cu"], "structures, in r²SCAN": {"crystal": {"primitive vectors, Å": [[0.0, 1.7879, 1.7879], [1.7879, 0.0, 1.7879], [1.7879, 1.7879, 0.0]], "atoms, Å": ["Cu 0 0 0"], "supercell, in primitive vectors": [[6, 0, 0], [0, 6, 0], [0, 0, 6]]}, "Ni on the Cu site": {"place in the crystal, Å": [0.0, 0.0, 0.0], "nearest atoms, from there": ["Ni 0 0 0", "Cu 1.779 1.779 0", "Cu -1.779 -1.779 0", "Cu 1.779 0 1.779", "Cu 0 -1.779 1.779", "Cu -1.779 0 -1.779", "Cu 0 1.779 -1.779", "Cu 0 1.779 1.779", "Cu -1.779 0 1.779", "Cu -1.779 1.779 0", "Cu 0 -1.779 -1.779", "Cu 1.779 0 -1.779", "Cu 1.779 -1.779 0", "Cu 0 0 3.576", "Cu 0 3.576 0", "Cu -3.576 0 0", "Cu 3.576 0 0", "Cu 0 -3.576 0", "Cu 0 0 -3.576"]}}, "run_times": ["r²SCAN relaxation of the perfect crystal in our DFT code (1 atoms): 4 s on 8 vCPUs (AMD EPYC).", "r²SCAN relaxations from several starts, without symmetry, in our DFT code (64 atoms): 702 s on 16 vCPUs (AMD EPYC).", "r²SCAN search for lower electronic states in our DFT code (64 atoms): 367 s on 16 vCPUs (AMD EPYC).", "PBEsol stresses of the perfect crystal, for its volume, in our DFT code (1 atoms): 5 s on 8 vCPUs (AMD EPYC).", "PBEsol search for lower electronic states in our DFT code (64 atoms): 120 s on 16 vCPUs (AMD EPYC).", "RPBE stresses of the perfect crystal, for its volume, in our DFT code (1 atoms): 6 s on 8 vCPUs (AMD EPYC).", "RPBE search for lower electronic states in our DFT code (64 atoms): 162 s on 16 vCPUs (AMD EPYC).", "r²SCAN relaxation in our DFT code (216 atoms): 101 s on 16 vCPUs (AMD EPYC).", "r²SCAN residual resistivity in our DFT code, 3 runs (64 to 216 atoms): 40 to 454 s each on 16 vCPUs (AMD EPYC).", "PBEsol residual resistivity in our DFT code (216 atoms): 378 s on 16 vCPUs (AMD EPYC).", "RPBE residual resistivity in our DFT code (216 atoms): 292 s on 16 vCPUs (AMD EPYC).", "LAK stresses of the perfect crystal, for its volume, in our DFT code (1 atoms): 6 s on 8 vCPUs (AMD EPYC).", "LAK residual resistivity in our DFT code (216 atoms): 449 s on 16 vCPUs (AMD EPYC).", "r²SCAN single point on the perfect supercell in our DFT code, 2 runs (64 to 216 atoms): 12 to 35 s each on 16 vCPUs (AMD EPYC).", "PBEsol single point on the perfect supercell in our DFT code (216 atoms): 30 s on 16 vCPUs (AMD EPYC).", "RPBE single point on the perfect supercell in our DFT code (216 atoms): 32 s on 16 vCPUs (AMD EPYC).", "r²SCAN stresses of the perfect crystal, for its volume, in our DFT code (1 atoms): 7 s on 8 vCPUs (AMD EPYC)."]}